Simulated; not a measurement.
{"formula": "Hf3ZrO8", "space_group": "P-1", "property": "point defect", "of": {"defect": "Al on Zr's site"}, "method": {"name": "r²SCAN supercell at one k-point, searched from several starting structures in PBEsol, relaxed in VASP, given its energies by single points in our DFT code, corrected for its size, and set against HSE06's band edges", "program": "VASP 6.6.1 for the supercells' structures, with our DFT code for their energies, our DFT code for the band edges and the permittivity, and pydefect 0.10.1 for the correction", "known_error": "Twenty-four acceptors' levels were 0.26 eV from measured ones on average, and mostly too deep, and localised holes were up to 0.8 eV too deep; formation energies were 0.5 eV off for Schottky and Frenkel pairs, nearly all in halides, and a like calculation of neutral oxygen vacancies was 0.8 eV off. All those tests but the oxygen vacancies' had VASP's energies for the supercells, and not our DFT code's. The cells weren't relaxed again in our DFT code, which would usually change the energies only slightly. A capture's relaxation and emission peak are more sensitive to that."}, "notes": ["Charges from +1 to −1 were calculated, in a supercell of 96 atoms whose images lie 10.6 Å apart. There, at one mean-value k-point, away from Γ, VASP relaxed seven defect structures with PBEsol, and then, with r²SCAN, the best at each charge that the defect held. A relaxation stops, often at its first step in the second functional, once it is predicted to gain under 4 meV more in the first or 8 meV in the second, and that gain is counted. One that runs out of steps may have up to 50 meV left. The size correction (after Kumagai and Oba) uses a static permittivity of 15 to 21 by axis.", "The remaining notes are on the crystal's structure and ground state.", "The gap in r²SCAN is typically 20 to 30% too narrow, by our tests."], "caution": "Some of these results are doubtful; see the notes after them.", "structure": {"cell": {"a": 5.124, "b": 5.304, "c": 10.385, "alpha": 89.94, "beta": 89.92, "gamma": 80.54}, "sites": [["Hf", "2i", 0.2232, 0.2082, 0.4791], ["Hf", "2i", 0.2236, 0.2084, 0.9794], ["Hf", "2i", 0.2244, 0.7089, 0.7712], ["Zr", "2i", 0.224, 0.7088, 0.2711], ["O", "2i", 0.0497, 0.9791, 0.1281], ["O", "2i", 0.0504, 0.4769, 0.1206], ["O", "2i", 0.0526, 0.9777, 0.6284], ["O", "2i", 0.0536, 0.4797, 0.6207], ["O", "2i", 0.4289, 0.3458, 0.8335], ["O", "2i", 0.4303, 0.342, 0.3333], ["O", "2i", 0.4306, 0.844, 0.4175], ["O", "2i", 0.4314, 0.8451, 0.9164]], "relaxed_in": "r²SCAN", "starting_structure": "an ordered model of a disordered alloy, made by putting other elements into a structure from the Materials Project or the Crystallography Open Database and relaxing it with the learned potential PET-OMat"}, "values": {"host_band_gap_eV": 5.51, "stable_charges": null, "transition_levels": [{"charges": "+1/0", "above_valence_band_eV": null, "below_conduction_band_eV": null}, {"charges": "0/-1", "above_valence_band_eV": null, "below_conduction_band_eV": null}], "formation_energy_with_fermi_level_at_valence_band_top_eV": {"+1": null, "0": 2.61, "-1": 3.79}, "formation_energy_with_fermi_level_in_mid_gap_eV": 1.04, "growth_for_these_energies": {"favours_the_defect": "most", "chemical_potentials_from_elements_at_0_K_eV": {"Al": -6.62, "Zr": -9.03}, "in_equilibrium_with": ["O₂ gas at 1000 K and 1 bar", "solid HfO₂ from the Materials Project", "solid Al₂O₃ from the Materials Project"]}, "unpaired_electrons": {"+1": null, "0": 1, "-1": 0}, "capture_of_a_carrier": {"charge_before": 0, "captures": "electron", "zero_phonon_line_eV": 4.33, "relaxation_energy_eV": 1.29, "mean_phonon_energy_meV": 52, "huang_rhys_factor": 24.9, "classical_barrier_to_nonradiative_capture_eV": 1.8, "emission_peak_if_radiative_eV": 3.04, "emission_width_at_300_K_eV": 0.7}}, "ground_state": {"method": "r²SCAN", "program": "our DFT code", "energy_above_hull_meV_per_atom": 0, "magnetic_order": "none"}, "notes_on_the_results": {"notes": ["Aligned by the mean electrostatic potential, HSE06's valence-band top lies 0.69 eV below r²SCAN's, and its conduction-band bottom 0.42 eV above r²SCAN's, whose gap is 4.40 eV with the supercell's settings. These values leave out spin–orbit coupling, which hardly changes the ground state's gap. Unless it is said below, a deep level stays put while those edges move, so its depth changes by that edge's shift.", "The formation energies and levels are from single points in our DFT code with r²SCAN, at the same k-point, on the structures that VASP relaxed: the perfect cell's and the defect's at charges of +1, 0 and −1, and also as the trapped hole distorts it. The elements' energies are our DFT code's too, as the chemical potentials are. The structures, the spins, the orbitals that decide which states count and the relaxation that follows a capture are VASP's. So are r²SCAN's own gap and band edges above, and the energy by which the perfect crystal traps a carrier, which therefore compares only roughly with the energies here.", "The level (+1/0) isn't settled, since if the localised hole comes out too deep, it comes out too near the valence band. At the level (0/−1) the hole is localised on a single O (one with 1 Al and 2 Hf neighbours). Its energy is taken from the orbital that it empties, in the distorted cell with that orbital filled, since r²SCAN would spread it out, and moves with the valence-band top from r²SCAN to HSE06.", "At a charge of −1, it has 6 O at 1.87 to 2.20 Å, where Zr had 7 O at 2.05 to 2.26 Å (of which 1 O is now 2.78 Å away). At a charge of +1, it has 6 O at 1.88 to 2.23 Å, where Zr had 7 O at 2.05 to 2.26 Å (of which 1 O is now 2.61 Å away), and lies 0.4 Å off the site, and one O atom has moved 0.8 Å off its site. At a charge of 0 the defect has the localised hole. 79% of its orbital is on one O. The O's bond to Al, of 1.94 Å, lengthens by 0.11 Å, and its 2 bonds to Hf, of 2.09 to 2.14 Å, lengthen by between 0.15 and 0.23 Å.", "At a charge of 0 the defect can capture an electron from the conduction-band bottom, which frees 4.33 eV. The atoms then move, by 3.1 amu^½ Å in mass-weighted distance, and give 1.29 eV to phonons, so the emission peaks at 3.04 eV. Of that relaxation, 0.32 eV is the correction for the cell's size, mostly for the ions' polarisation beyond it. The motion and its forces are only those within the cell. By the forces that set off that motion, the phonons' mean energy is 52 meV, and so the Huang–Rhys factor is 25. That makes the band 0.61 eV wide at half its height in the cold, and 0.70 eV at 300 K. The two states' parabolas cross 1.8 eV up, which is the classical barrier to capture without light. Any error in HSE06's gap passes into these energies. Stiff modes rule the phonons' mean energy, so the Huang–Rhys factor is a lower bound. The electron is taken from its band's edge, though by this method it first traps itself in this crystal, by 0.29 eV, which would lower the zero-phonon line by as much. In our tests in GaN, this method's emission peaks were 0.15 to 0.9 eV too low.", "By this method a hole also traps itself in the perfect crystal, by 0.39 eV, so no more than the rest of its depth binds it to the defect.", "O₂ is taken as no richer than at 1000 K and 1 bar, and all else is at 0 K. With the Fermi level less than 1.72 eV below the conduction-band bottom its energy is below zero, so it would form until it had pushed the Fermi level back.", "The charge 0 is stable by only 0.26 eV, which is within this method's error, so it may not be stable at all. This Al has no valence electron left to give once the defect's charge is −1, so at +1 the further holes are on the host's atoms, some of which may have formed a new bond. Only the nearest neighbours are listed, so longer bonds may be left out. HSE06 often makes so wide a gap too narrow, by a few tenths of an eV or, in the widest, by over 2 eV, so levels may lie further from one edge or both than is given, and one just inside the true gap may be missed. The edges' error also passes into the formation energies of charged states, and of those with a shallow or localised carrier.", "With two or more holes, this defect may have a lower structure than the search found, since two O atoms can then bond, and not every pair was tried. So the values that this is likeliest to change aren't given, and the others are for the structures that were found."]}, "run_times": {"this_property": ["Our DFT code, r²SCAN single point, 6 runs: from 18 s (24 atoms, 40 k-points) to 2.7 min (96 atoms, 1 k-point, spin-polarised) on 4 vCPUs, summing to 8.3 min.", "Our DFT code, HSE06 single point with band energies (24 atoms, 18 k-points, bands at 2 k-points): 1.8 min on 16 vCPUs (AMD EPYC).", "Our DFT code, r²SCAN single point with band energies (24 atoms, 72 k-points, bands at 4 k-points): 12 s on 16 vCPUs (AMD EPYC).", "Our DFT code, r²SCAN single point with band energies (24 atoms, 72 k-points, bands at 14 k-points): 79 s on 4 vCPUs (Intel Xeon).", "Our DFT code, r²SCAN DFPT Γ-point phonons, permittivity and Born charges with their ground state (24 atoms, 40 k-points, further k-points of its own for the field's response): 94 s on 16 vCPUs (AMD EPYC).", "pydefect, finite-size charge corrections, 17 runs: 2 to 4 s each on 4 vCPUs, summing to 58 s.", "Its runs, timed or not, include those on the perfect crystal, and any on an element, but not those behind its hull of competing phases."]}}